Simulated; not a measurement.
{"formula": "RbVBr3", "space_group": "P6_3/mmc", "property": "Bader charges", "method": {"name": "r²SCAN+U+rVV10 (U = 1 eV on V), with Bader's analysis of the density", "program": "our DFT code", "known_error": "In our tests on over 100 crystals, our DFT code's and VASP's mean charges of an element differed by 0.01 e in the median, and by about 0.3 e at most, in perchlorates, where our DFT code's match a calculation with all the electrons."}, "notes": ["A Bader charge is not an oxidation state: in a salt it's usually smaller, and in an alloy it also counts how the atoms share the space.", "Our own script averages the atoms' charges, and gives any maximum of the density on a bond between two like atoms of a non-metal or metalloid to those atoms.", "The remaining notes are on the crystal's structure and ground state.", "In our tests on five chlorides and bromides, the gap in r²SCAN with a U was up to 1.5 eV too narrow.", "r²SCAN+U+rVV10 can choose the wrong magnetic order, or give one to a crystal that really has none."], "values": {"mean_charges_e": {"Rb": 0.88, "V": 1.32, "Br": -0.73}, "mean_basin_volumes_Å3": {"Rb": 29.3, "V": 11.7, "Br": 35.6}}, "structure": {"cell": {"a": 7.388, "c": 6.256}, "sites": [["Rb", "2c", "1/3", "2/3", 0.25], ["V", "2a", 0, 0, 0], ["Br", "6h", 0.8343, 0.6686, 0.25]], "relaxed_in": "r²SCAN+U+rVV10 (U = 1 eV on V)", "starting_structure": "a measured one from the Crystallography Open Database"}, "ground_state": {"method": "r²SCAN+U+rVV10", "program": "our DFT code", "energy_above_hull_meV_per_atom": 0, "magnetic_order": "antiferromagnetic"}, "run_times": {"this_property": ["Our DFT code, r²SCAN+U+rVV10 single point with Bader charges (20 atoms, 90 k-points, spin-polarised): 28 s on 16 vCPUs (AMD EPYC)."]}}